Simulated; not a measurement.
{"formula": "Ru5CuAl6", "space_group": "Immm", "property": "electric field gradients and quadrupole couplings", "method": {"name": "r²SCAN", "program": "dft", "known_error": "In our tests on 74 crystals, 83 quadrupole couplings of various elements lay typically 10% from the measured ones, and within 25% four times in five, though small ones can be far off."}, "notes": ["The gradients are for atoms at rest. Vzz is the tensor's principal value of largest size. A coupling is the size of eQVzz/h, for the isotope's tabulated quadrupole moment Q (Stone, IAEA, INDC(NDS)-0833, 2021). A site's number counts its element's sites in the structure's order."], "values": {"sites": {"Ru1": {"Vzz_1e21_V_per_m2": 11.0, "asymmetry": 0.04, "isotope": "101Ru", "quadrupole_coupling_size_MHz": 122, "highest_NQR_line_MHz": 36.6}, "Ru2": {"Vzz_1e21_V_per_m2": -4.83, "asymmetry": 0.18, "isotope": "101Ru", "quadrupole_coupling_size_MHz": 53.7, "highest_NQR_line_MHz": 16.0}, "Ru3": {"Vzz_1e21_V_per_m2": 1.32, "asymmetry": 0.03, "isotope": "101Ru", "quadrupole_coupling_size_MHz": 14.7, "highest_NQR_line_MHz": 4.42}, "Cu": {"Vzz_1e21_V_per_m2": -1.77, "asymmetry": 0.77, "Vzz_axis": "along a", "isotope": "63Cu", "quadrupole_coupling_size_MHz": 9.42, "highest_NQR_line_MHz": 5.16}, "Al1": {"Vzz_1e21_V_per_m2": 1.28, "asymmetry": 0.44, "isotope": "27Al", "quadrupole_coupling_size_MHz": 4.53, "highest_NQR_line_MHz": 1.31}, "Al2": {"Vzz_1e21_V_per_m2": 1.19, "asymmetry": 0.11, "isotope": "27Al", "quadrupole_coupling_size_MHz": 4.23, "highest_NQR_line_MHz": 1.27}}}, "structure": {"cell": {"a": 4.194, "b": 6.024, "c": 12.535}, "sites": [["Ru", "2a", 0, 0, 0], ["Ru", "4i", 0, 0, 0.345], ["Ru", "4j", 0.5, 0, 0.1693], ["Cu", "2d", 0.5, 0, 0.5], ["Al", "4h", 0, 0.2673, 0.5], ["Al", "8l", 0, 0.242, 0.1709]], "relaxed_in": "r²SCAN", "starting_structure": "a calculated one from the Alexandria database"}, "ground_state": {"method": "r²SCAN", "program": "dft", "energy_above_hull_meV_per_atom": 0, "magnetic_order": "none"}, "notes_on_the_results": {"notes": ["By Löwdin's projections, Cu's d orbitals hold 9.69 electrons, and dxy + dx²−y² − (dxz + dyz)/2 − dz² is 0.00, with z along the axis of Vzz. These counts move charge from anions to cations, so they compare only between sites with like neighbours, and to about 0.03 electron. A positive imbalance makes Vzz more positive, but uneven p orbitals, which aren't counted, often outweigh it.", "At Ru1, Ru2, Ru3, Al1 and Al2, a coarser mesh of k-points may change the gradient by up to a quarter, or by 0.04 × 10²¹ V/m² where it is small."]}, "run_times": {"this_property": ["r²SCAN single point with electric field gradients (12 atoms, 1,125 k-points): 12 s on 16 vCPUs (AMD EPYC).", "r²SCAN single point with electric field gradients (12 atoms, 540 k-points): 24 s on 4 vCPUs (AMD EPYC).", "r²SCAN single point (12 atoms, 540 k-points): 29 s on 4 vCPUs (AMD EPYC).", "Together these used 6.7 vCPU-minutes."]}}